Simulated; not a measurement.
{"formula": "AuInSnS3", "space_group": "Cmcm", "property": "Mössbauer parameters", "of": {"nucleus": "119Sn"}, "method": {"name": "r²SCAN", "program": "dft", "known_error": "In our tests its isomer shifts missed 27 measured ones by 0.12 mm/s on average, and its splittings were typically a quarter off, and too large for tin(II)."}, "notes": ["The parameters are for atoms at rest. Velocities are for the γ ray of 23.87 keV. The splitting has the sign of eQVzz, for the excited level's tabulated quadrupole moment Q of −132 mb (Stone, IAEA, INDC(NDS)-0833, 2021).", "The isomer shift is against CaSnO₃ or SnO₂, from the density at the nucleus by a straight line that is fitted to the measured shifts of 27 sites. How well it ranks similar crystals hasn't been tested.", "Spin–orbit coupling is left out, which can move the gradients at and beside Au, In and Sn. In our tests it moved some heavy elements' by next to nothing, and Bi's in Bi₂Se₃ by over half."], "structure": {"cell": {"a": 3.842, "b": 14.207, "c": 10.196}, "sites": [["Au", "4c", 0, 0.3435, 0.25], ["In", "4a", 0, 0, 0], ["Sn", "4c", 0, 0.6844, 0.25], ["S", "4c", 0, 0.0548, 0.25], ["S", "8f", 0, 0.3747, 0.0248]], "relaxed_in": "r²SCAN", "starting_structure": "a calculated one from the Open Quantum Materials Database"}, "values": {"sites": {"Sn": {"isomer_shift_mm_per_s": 3.27, "quadrupole_splitting_mm_per_s": -1.4, "Vzz_1e21_V_per_m2": 15.7, "asymmetry": 0.7, "Vzz_axis": "along c"}}}, "ground_state": {"method": "r²SCAN", "program": "dft", "energy_above_hull_meV_per_atom": 23, "magnetic_order": "none"}, "notes_on_the_results": {"notes": ["By Löwdin's projections, Sn's valence shell holds 1.80 s and 1.80 p electrons, of which the p orbital along the axis of Vzz holds 0.49 electrons, and the two across it 0.65 each on average. These counts move charge from anions to cations, so they compare only between sites with like neighbours, and to about 0.03 electron. In our tests an imbalance of under 0.2 electron followed the gradient poorly. In a few test crystals an s electron was worth about +3.6 mm/s of shift, and a p electron −0.4.", "The remaining notes are on the crystal's structure and ground state.", "At its size, the gap in r²SCAN is typically 20 to 40% too narrow, by our tests, and can be under half the real one."]}, "run_times": {"this_property": ["r²SCAN single point with electric field gradients (12 atoms, 144 k-points): 18 s on 4 vCPUs (AMD EPYC).", "r²SCAN single point (12 atoms, 144 k-points): 19 s on 4 vCPUs (AMD EPYC).", "Together these used 2.5 vCPU-minutes."]}}